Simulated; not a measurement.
{"formula": "LiAuGa2Se4", "space_group": "I-4", "property": "band gap", "method": {"name": "HSE06, without phonons or spin–orbit coupling, but for the values that name the coupling", "program": "dft", "known_error": "In our tests on 150 semiconductors to which it gave 1 to 4 eV, HSE06 missed the measured gap by 0.3 eV on average, and was up to about 1 eV too narrow in ionic ones."}, "notes": ["The change that spin–orbit coupling makes to the gap is from HSE06 made self-consistent with it.", "In our tests on 16 gaps under 4 eV, HSE06 with the coupling was 0.2 eV narrower than measured on average, and it can be 1 eV narrower in an ionic crystal."], "values": {"band_gap_eV": 1.73, "gap_type": "direct", "valence_top_at": "Γ", "conduction_bottom_at": "Γ", "least_direct_gap_eV": 1.73, "band_gap_with_spin_orbit_eV": 1.64, "least_direct_gap_with_spin_orbit_eV": 1.64}, "structure": {"cell": {"a": 5.89, "c": 11.004}, "sites": [["Li", "2a", 0, 0, 0], ["Au", "2c", 0, 0.5, 0.25], ["Ga", "2b", 0, 0, 0.5], ["Ga", "2d", 0, 0.5, 0.75], ["Se", "8g", 0.2276, 0.2555, 0.6219]], "relaxed_in": "r²SCAN", "starting_structure": "a calculated one from the Open Quantum Materials Database"}, "ground_state": {"method": "r²SCAN", "program": "dft", "energy_above_hull_meV_per_atom": 42, "band_gap_eV": 1.19, "band_gap_with_spin_orbit_eV": 1.12, "magnetic_order": "none"}, "run_times": {"this_property": ["HSE06 single point with band energies (8 atoms, 75 k-points, bands at 3 k-points): 25 s on 16 vCPUs (Intel Xeon).", "HSE06 single point (8 atoms, 16 k-points): 12 s on 16 vCPUs (Intel Xeon).", "HSE06+SOC single point (8 atoms, 16 k-points): 58 s on 16 vCPUs (Intel Xeon).", "Together these used 25 vCPU-minutes."]}}